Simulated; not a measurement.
{"formula": "K2Se2O7", "space_group": "C2/c", "property": "infrared spectrum", "method": {"name": "r²SCAN, from the harmonic vibrations at Γ and the Born charges", "program": "dft", "known_error": "In our tests of r²SCAN on 200 measured infrared and Raman lines of 41 crystals, half of the frequencies were within 1.6% and nine in ten within 7%, soft ones worst, but no intensity was compared with a measurement."}, "notes": ["By symmetry, the optical modes are 16Ag + 17Bg, seen in Raman spectra alone; and 15Au + 15Bu, seen in infrared spectra alone.", "Only a few kinds of bond are examined in naming a mode's motion, so it may also stretch others.", "The lines are at their harmonic, transverse frequencies. Stability away from Γ wasn't calculated. Intensities are areas, averaged over directions and for a mole of the formula as it's written. A relative one has the largest as 100, and is null where symmetry forbids the line. Brackets give the direction of the field that is absorbed. Only the main shares of the kinetic energy are given.", "The remaining notes are on the crystal's structure and ground state.", "The gap in r²SCAN is typically 20 to 30% too narrow, by our tests."], "caution": "Some of these results are doubtful; see the notes after them.", "structure": {"cell": {"a": 12.833, "b": 7.536, "c": 7.499, "beta": 93.84}, "sites": [["K", "8f", 0.1454, 0.1469, 0.3668], ["Se", "8f", 0.1064, 0.321, 0.8717], ["O", "4e", 0, 0.5655, 0.25], ["O", "8f", 0.0557, 0.1988, 0.0216], ["O", "8f", 0.1632, 0.2001, 0.7279], ["O", "8f", 0.174, 0.4889, 0.9462]], "relaxed_in": "r²SCAN", "starting_structure": "a calculated one from the Materials Project"}, "values": {"infrared_active_lines": 30, "strongest_line_cm-1": 929, "its_intensity_km_per_mol": 711, "total_intensity_km_per_mol": 3424, "highest_polar_longitudinal_frequency_cm-1": 992, "lines": [{"frequency_cm-1": 27, "symmetry": "Bg", "relative_intensity": null, "raman_active": true, "kinetic_energy": "O 45%, Se 32%, K 23%"}, {"frequency_cm-1": 51, "symmetry": "Bg", "relative_intensity": null, "raman_active": true, "kinetic_energy": "Se 52%, O 34%", "motion": "shifts Se₂O₇ groups"}, {"frequency_cm-1": 60, "symmetry": "Bu (⊥ b)", "relative_intensity": 0, "raman_active": false, "kinetic_energy": "O 36%, Se 34%, K 30%", "motion": "turns Se₂O₇ groups"}, {"frequency_cm-1": 65, "symmetry": "Au (∥ b)", "relative_intensity": 0, "raman_active": false, "kinetic_energy": "O 78%, K 19%", "motion": "bends Se₂O₇ groups"}, {"frequency_cm-1": 67, "symmetry": "Ag", "relative_intensity": null, "raman_active": true, "kinetic_energy": "Se 37%, O 34%, K 30%"}, {"frequency_cm-1": 73, "symmetry": "Bg", "relative_intensity": null, "raman_active": true, "kinetic_energy": "Se 53%, O 46%", "motion": "shifts Se₂O₇ groups"}, {"frequency_cm-1": 75, "symmetry": "Ag", "relative_intensity": null, "raman_active": true, "kinetic_energy": "O 69%, Se 22%"}, {"frequency_cm-1": 80, "symmetry": "Ag", "relative_intensity": null, "raman_active": true, "kinetic_energy": "O 48%, Se 30%, K 21%"}, {"frequency_cm-1": 83, "symmetry": "Au (∥ b)", "relative_intensity": 2, "raman_active": false, "kinetic_energy": "Se 42%, O 37%, K 21%", "motion": "turns Se₂O₇ groups"}, {"frequency_cm-1": 88, "symmetry": "Bu (⊥ b)", "relative_intensity": 5, "raman_active": false, "kinetic_energy": "O 76%, K 21%", "motion": "turns Se₂O₇ groups"}, {"frequency_cm-1": 95, "symmetry": "Bg", "relative_intensity": null, "raman_active": true, "kinetic_energy": "O 58%, K 28%", "motion": "turns Se₂O₇ groups"}, {"frequency_cm-1": 104, "symmetry": "Bg", "relative_intensity": null, "raman_active": true, "kinetic_energy": "K 67%, O 32%"}, {"frequency_cm-1": 107, "symmetry": "Ag", "relative_intensity": null, "raman_active": true, "kinetic_energy": "K 60%, O 30%"}, {"frequency_cm-1": 113, "symmetry": "Ag", "relative_intensity": null, "raman_active": true, "kinetic_energy": "K 77%"}, {"frequency_cm-1": 116, "symmetry": "Bu (⊥ b)", "relative_intensity": 9, "raman_active": false, "kinetic_energy": "K 77%"}, {"frequency_cm-1": 119, "symmetry": "Au (∥ b)", "relative_intensity": 1, "raman_active": false, "kinetic_energy": "K 86%"}, {"frequency_cm-1": 123, "symmetry": "Bg", "relative_intensity": null, "raman_active": true, "kinetic_energy": "K 54%, O 42%"}, {"frequency_cm-1": 126, "symmetry": "Bu (⊥ b)", "relative_intensity": 4, "raman_active": false, "kinetic_energy": "K 56%, O 33%"}, {"frequency_cm-1": 130, "symmetry": "Au (∥ b)", "relative_intensity": 3, "raman_active": false, "kinetic_energy": "K 69%, O 20%"}, {"frequency_cm-1": 136, "symmetry": "Bu (⊥ b)", "relative_intensity": 5, "raman_active": false, "kinetic_energy": "O 64%, K 30%", "motion": "bends Se₂O₇ groups"}, {"frequency_cm-1": 139, "symmetry": "Au (∥ b)", "relative_intensity": 11, "raman_active": false, "kinetic_energy": "K 58%, O 28%"}, {"frequency_cm-1": 146, "symmetry": "Bg", "relative_intensity": null, "raman_active": true, "kinetic_energy": "O 63%, K 32%"}, {"frequency_cm-1": 150, "symmetry": "Ag", "relative_intensity": null, "raman_active": true, "kinetic_energy": "O 48%, K 36%, Se 17%", "motion": "bends Se₂O₇ groups"}, {"frequency_cm-1": 154, "symmetry": "Bg", "relative_intensity": null, "raman_active": true, "kinetic_energy": "K 79%"}, {"frequency_cm-1": 158, "symmetry": "Bu (⊥ b)", "relative_intensity": 6, "raman_active": false, "kinetic_energy": "O 55%, K 39%"}, {"frequency_cm-1": 163, "symmetry": "Au (∥ b)", "relative_intensity": 1, "raman_active": false, "kinetic_energy": "O 52%, Se 25%, K 23%", "motion": "bends Se₂O₇ groups"}, {"frequency_cm-1": 164, "symmetry": "Ag", "relative_intensity": null, "raman_active": true, "kinetic_energy": "K 65%, O 24%"}, {"frequency_cm-1": 221, "symmetry": "Ag", "relative_intensity": null, "raman_active": true, "kinetic_energy": "O 91%", "motion": "bends Se₂O₇ groups"}, {"frequency_cm-1": 222, "symmetry": "Au (∥ b)", "relative_intensity": 0, "raman_active": false, "kinetic_energy": "O 92%", "motion": "bends Se₂O₇ groups"}, {"frequency_cm-1": 228, "symmetry": "Bg", "relative_intensity": null, "raman_active": true, "kinetic_energy": "O 85%", "motion": "bends Se₂O₇ groups"}, {"frequency_cm-1": 231, "symmetry": "Ag", "relative_intensity": null, "raman_active": true, "kinetic_energy": "O 76%, Se 24%", "motion": "bends Se₂O₇ groups"}, {"frequency_cm-1": 238, "symmetry": "Bu (⊥ b)", "relative_intensity": 1, "raman_active": false, "kinetic_energy": "O 82%, Se 17%", "motion": "bends Se₂O₇ groups"}, {"frequency_cm-1": 240, "symmetry": "Au (∥ b)", "relative_intensity": 0, "raman_active": false, "kinetic_energy": "O 84%, Se 15%", "motion": "bends Se₂O₇ groups"}, {"frequency_cm-1": 316, "symmetry": "Bg", "relative_intensity": null, "raman_active": true, "kinetic_energy": "O 98%", "motion": "bends Se₂O₇ groups"}, {"frequency_cm-1": 328, "symmetry": "Bu (⊥ b)", "relative_intensity": 31, "raman_active": false, "kinetic_energy": "O 87%", "motion": "bends Se₂O₇ groups"}, {"frequency_cm-1": 336, "symmetry": "Bu (⊥ b)", "relative_intensity": 51, "raman_active": false, "kinetic_energy": "O 79%, Se 21%", "motion": "bends Se₂O₇ groups"}, {"frequency_cm-1": 351, "symmetry": "Ag", "relative_intensity": null, "raman_active": true, "kinetic_energy": "O 80%, Se 20%", "motion": "bends Se₂O₇ groups"}, {"frequency_cm-1": 362, "symmetry": "Au (∥ b)", "relative_intensity": 3, "raman_active": false, "kinetic_energy": "O 82%, Se 17%", "motion": "bends Se₂O₇ groups"}, {"frequency_cm-1": 368, "symmetry": "Bg", "relative_intensity": null, "raman_active": true, "kinetic_energy": "O 77%, Se 23%", "motion": "bends Se₂O₇ groups"}, {"frequency_cm-1": 368, "symmetry": "Bu (⊥ b)", "relative_intensity": 12, "raman_active": false, "kinetic_energy": "O 81%, Se 19%", "motion": "bends Se₂O₇ groups"}, {"frequency_cm-1": 376, "symmetry": "Ag", "relative_intensity": null, "raman_active": true, "kinetic_energy": "O 92%", "motion": "bends Se₂O₇ groups"}, {"frequency_cm-1": 378, "symmetry": "Au (∥ b)", "relative_intensity": 10, "raman_active": false, "kinetic_energy": "O 89%", "motion": "bends Se₂O₇ groups"}, {"frequency_cm-1": 380, "symmetry": "Bg", "relative_intensity": null, "raman_active": true, "kinetic_energy": "O 77%, Se 23%", "motion": "bends Se₂O₇ groups"}, {"frequency_cm-1": 389, "symmetry": "Bu (⊥ b)", "relative_intensity": 8, "raman_active": false, "kinetic_energy": "O 84%, Se 16%", "motion": "bends Se₂O₇ groups"}, {"frequency_cm-1": 398, "symmetry": "Bg", "relative_intensity": null, "raman_active": true, "kinetic_energy": "O 83%, Se 17%", "motion": "bends Se₂O₇ groups"}, {"frequency_cm-1": 410, "symmetry": "Au (∥ b)", "relative_intensity": 0, "raman_active": false, "kinetic_energy": "O 63%, Se 37%", "motion": "bends Se₂O₇ groups"}, {"frequency_cm-1": 421, "symmetry": "Ag", "relative_intensity": null, "raman_active": true, "kinetic_energy": "O 67%, Se 33%", "motion": "bends Se₂O₇ groups"}, {"frequency_cm-1": 538, "symmetry": "Au (∥ b)", "relative_intensity": 14, "raman_active": false, "kinetic_energy": "O 81%, Se 19%", "motion": "stretches Se–O symmetrically"}, {"frequency_cm-1": 544, "symmetry": "Ag", "relative_intensity": null, "raman_active": true, "kinetic_energy": "O 79%, Se 21%", "motion": "stretches Se–O symmetrically"}, {"frequency_cm-1": 618, "symmetry": "Bu (⊥ b)", "relative_intensity": 96, "raman_active": false, "kinetic_energy": "O 94%", "motion": "stretches Se–O antisymmetrically"}, {"frequency_cm-1": 622, "symmetry": "Bg", "relative_intensity": null, "raman_active": true, "kinetic_energy": "O 92%", "motion": "stretches Se–O antisymmetrically"}, {"frequency_cm-1": 880, "symmetry": "Bu (⊥ b)", "relative_intensity": 10, "raman_active": false, "kinetic_energy": "O 98%", "motion": "stretches Se–O symmetrically"}, {"frequency_cm-1": 881, "symmetry": "Bg", "relative_intensity": null, "raman_active": true, "kinetic_energy": "O 98%", "motion": "stretches Se–O symmetrically"}, {"frequency_cm-1": 899, "symmetry": "Au (∥ b)", "relative_intensity": 8, "raman_active": false, "kinetic_energy": "O 95%", "motion": "stretches Se–O symmetrically"}, {"frequency_cm-1": 901, "symmetry": "Ag", "relative_intensity": null, "raman_active": true, "kinetic_energy": "O 95%", "motion": "stretches Se–O symmetrically"}, {"frequency_cm-1": 927, "symmetry": "Ag", "relative_intensity": null, "raman_active": true, "kinetic_energy": "O 78%, Se 22%", "motion": "stretches Se–O antisymmetrically"}, {"frequency_cm-1": 929, "symmetry": "Bu (⊥ b)", "relative_intensity": 100, "raman_active": false, "kinetic_energy": "O 77%, Se 23%", "motion": "stretches Se–O antisymmetrically"}, {"frequency_cm-1": 935, "symmetry": "Au (∥ b)", "relative_intensity": 0, "raman_active": false, "kinetic_energy": "O 78%, Se 22%", "motion": "stretches Se–O antisymmetrically"}, {"frequency_cm-1": 939, "symmetry": "Bg", "relative_intensity": null, "raman_active": true, "kinetic_energy": "O 77%, Se 23%", "motion": "stretches Se–O antisymmetrically"}, {"frequency_cm-1": 957, "symmetry": "Ag", "relative_intensity": null, "raman_active": true, "kinetic_energy": "O 77%, Se 23%", "motion": "stretches Se–O antisymmetrically"}, {"frequency_cm-1": 959, "symmetry": "Au (∥ b)", "relative_intensity": 73, "raman_active": false, "kinetic_energy": "O 77%, Se 23%", "motion": "stretches Se–O antisymmetrically"}, {"frequency_cm-1": 960, "symmetry": "Bg", "relative_intensity": null, "raman_active": true, "kinetic_energy": "O 78%, Se 22%", "motion": "stretches Se–O antisymmetrically"}, {"frequency_cm-1": 964, "symmetry": "Bu (⊥ b)", "relative_intensity": 15, "raman_active": false, "kinetic_energy": "O 77%, Se 23%", "motion": "stretches Se–O antisymmetrically"}]}, "ground_state": {"method": "r²SCAN", "program": "dft", "energy_above_hull_meV_per_atom": 0, "magnetic_order": "none"}, "notes_on_the_results": {"notes": ["The second strongest line, at 618 cm⁻¹, is 96% as strong as the strongest, so a small error could make them change places.", "The Born charges, as means over directions and each element's atoms, are 1.28 for K, 3.12 for Se and −1.26 for O. A line's dipole needn't follow from the mean Born charges, since their principal values run from 2.66 to 3.80 for Se and from −3.10 to −0.78 for O.", "The remaining notes are on the crystal's structure and ground state.", "Learned potentials relaxed some other structures of this formula and put them higher, and DFT didn't calculate them, so one may still be lower."]}, "run_times": {"this_property": ["r²SCAN DFPT Γ-point phonons, permittivity and Born charges with their ground state (22 atoms, 3×3×3 k-mesh, further k-points of its own for the field's response): 54 s on 16 vCPUs (AMD EPYC)."]}}